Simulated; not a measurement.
{"formula": "SrAs", "space_group": "P-62m", "property": "surface energy and band edges", "of": {"face": "(1 0 -1 1)", "terminations": ["Sr, with As at 0.59 Å beneath it as cut", "As, with Sr at 0.09 Å beneath it as cut"]}, "method": {"name": "r²SCAN+rVV10 on a slab, with HSE06 for the band edges that are marked so", "program": "dft", "known_error": "We haven't tested such a face's values against measurement."}, "notes": ["The surface stress is rough: in our test on one face of a metal, it went from 0.8 to 1.9 N/m with the mesh and the thickness.", "The cut breaks 14.1 Sr–As (3.13 to 3.23 Å) bonds per nm², for the two new faces together.", "The slab's two sides differ, so its energy and stress are their means, and any pair of numbers is in the order of the terminations.", "The slab is bare and stoichiometric. A learned potential (PET-OMat) chose its cut and starting positions, from which r²SCAN+rVV10 relaxed it, with its middle held. A reconstruction may have been missed."], "caution": "Some of these results are doubtful; see the notes after them.", "values": {"mean_surface_energy_J_per_m2": 0.89, "ionisation_energy_eV": null, "electron_affinity_eV": null, "mean_tensile_surface_stress_averaged_over_directions_N_per_m": 0.4, "outer_atoms_move_out_from_slab_middle_A": [{"Sr": -0.1}, {"As": -0.16}]}, "structure": {"cell": {"a": 8.268, "c": 6.188}, "sites": [["Sr", "3f", 0.3116, 0, 0], ["Sr", "3g", 0.646, 0, 0.5], ["As", "2e", 0, 0, 0.298], ["As", "4h", "1/3", "2/3", 0.2076]], "relaxed_in": "r²SCAN+rVV10", "starting_structure": "a calculated one from the Materials Project", "slab": {"atoms": 60, "thickness_A": 23.4, "surface_cell": {"a": 8.27, "b": 10.33, "gamma": 66.4}}}, "ground_state": {"method": "r²SCAN+rVV10", "program": "dft", "energy_above_hull_meV_per_atom": 0, "magnetic_order": "none"}, "notes_on_the_results": {"notes": ["Once relaxed, the slab seems to have an electric field inside, which tilts its levels from one face to the other. So its levels are unreliable, and aren't given as values.", "The slab has no gap, because its faces have states of their own or charge passes between them. Moments or a larger reconstruction could open a gap and lower the energy.", "Another cut of this face gives 0.87 J/m², as the mean of its two sides.", "The remaining notes are on the crystal's structure and ground state.", "In r²SCAN+rVV10, a gap as narrow as this crystal's is often half the real one, or less."]}, "run_times": {"this_property": ["The learned potential PET-OMat, first guess at the structure, which DFT may not use (12 atoms): 8 s on 4 vCPUs (Intel Xeon).", "The learned potential PET-OMat, screening and relaxations of candidate slabs, 3 runs (at most 128 atoms): from 40 s (1 face) to 4.6 min (12 faces) on 16 vCPUs, summing to 6.2 min.", "r²SCAN+rVV10 single point, 20 runs: from 17 s (36 atoms, 6 k-points, cell with vacuum) to 11 min (120 atoms, 24 k-points, cell with vacuum) on 16 vCPUs (AMD EPYC), summing to 44 min.", "r²SCAN+rVV10 single point, 3 runs: from 27 s (12 atoms, 90 k-points) to 37 s (12 atoms, 96 k-points) on 4 vCPUs (AMD EPYC), summing to 97 s.", "r²SCAN+rVV10 relaxation in a fixed cell, 10 runs (cell with vacuum): from 30 s (24 atoms, 12 k-points, 6 steps) to 5.9 min (72 atoms, 6 k-points, 12 steps) on 16 vCPUs (AMD EPYC), summing to 21 min.", "r²SCAN+rVV10 single point with band energies, 3 runs (cell with vacuum): from 95 s (36 atoms, 63 k-points, bands at 16 k-points) to 10 min (120 atoms, 6 k-points, bands at 14 k-points) on 16 vCPUs (AMD EPYC), summing to 13 min.", "r²SCAN+rVV10 single point with band energies (12 atoms, 80 k-points, bands at 1 k-point): 14 s on 4 vCPUs (AMD EPYC).", "HSE06 single point with band energies (12 atoms, 80 k-points, bands at 1 k-point): 35 s on 16 vCPUs (AMD EPYC).", "HSE06 single point, 4 runs (cell with vacuum): from 92 s (24 atoms, 12 k-points) to 9.0 min (72 atoms, 4 k-points) on 16 vCPUs (AMD EPYC), summing to 16 min.", "Together these used 27 vCPU-hours.", "These runs were for 4 cuts of its faces together."]}}